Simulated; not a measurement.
{"formula": "Ti5NbC5", "space_group": "C2/m", "property": "orbital make-up of the electronic states", "method": {"name": "r²SCAN, with Löwdin's projections of the states", "program": "our DFT code", "known_error": "In our tests on 61 crystals, our DFT code and VASP agreed within 0.05 eV on a centre and 1 point on a share nine times in ten, but another choice of orbitals often changes a share by 10 to 60% of itself, and typically moves a centre by 0.1 eV, or by 0.3 for an early metal's d and 0.7 for a metal's p."}, "notes": ["Our DFT code projects the states on free atoms' orbitals, made orthogonal by Löwdin's method, and our own script averages over energy, so counts and shares are approximate.", "A shell's centre is the mean energy of the middle 80% of its filled states, over all its element's atoms, and its marks are the means around their 10% and 90% points. Its count includes its share of the bonds, so a formally empty shell has one too.", "Energies are from the Fermi level, and states are counted down to −17 eV. A shell may have gaps between its marks, so its centre is a mean and needn't be a level. Weight in a distant band can pull a mark far out, and the centre too.", "Densities of states are of both spins, and are converged to about 5%, except beside narrow peaks and in dips. Those at the Fermi level are averaged over about 0.1 eV, so beside a steep edge they take in its tail.", "The rest of the states lies in shells that aren't named, such as most elements' outer s, or in no orbital, as between the atoms. Most metals' empty p shells aren't projected on, so their neighbours' counts and shares take in part of that weight."], "structure": {"cell": {"a": 9.738, "b": 4.353, "c": 6.166, "beta": 108.46}, "sites": [["Ti", "2a", 0, 0, 0], ["Ti", "4i", 0.3221, 0, 0.1695], ["Ti", "4i", 0.3288, 0, 0.6532], ["Nb", "2c", 0, 0, 0.5], ["C", "2d", 0, 0.5, 0.5], ["C", "4i", 0.1683, 0, 0.3298], ["C", "4i", 0.1684, 0, 0.8395]], "relaxed_in": "r²SCAN", "starting_structure": "a calculated one from the Alexandria database"}, "values": {"filled_shells": {"Ti 3d": {"electrons_per_atom": 2.7, "centre_eV": -2.89, "lower_mark_eV": null, "upper_mark_eV": -0.6}, "Nb 4d": {"electrons_per_atom": 3.9, "centre_eV": null, "lower_mark_eV": null, "upper_mark_eV": -1.7}, "C 2p": {"electrons_per_atom": 3.3, "centre_eV": -3.58, "lower_mark_eV": -5.3, "upper_mark_eV": -1.9}}, "states_at_the_fermi_level_per_eV_per_atom": 0.34, "mean_states_per_eV_per_atom_in_ranges_from_the_fermi_level": {"−1.5 to 0 eV": 0.31, "−0.3 to 0 eV": 0.29, "0 to 0.3 eV": 0.41, "0 to 1.5 eV": 0.45}, "shares_at_the_fermi_level_percent": {"Ti 3d": 77, "C 2p": 14, "Nb 4d": 6, "the rest": 3}, "states_at_the_fermi_level_per_eV_per_atom_of_its_element": {"Ti 3d": 0.58, "Nb 4d": 0.23, "C 2p": 0.11}}, "ground_state": {"method": "r²SCAN", "program": "our DFT code", "energy_above_hull_meV_per_atom": 32, "magnetic_order": "none"}, "notes_on_the_results": {"notes": ["Part of Nb 4d lies far down, among the s bands, which pull its lower mark down to −10.3 eV, and can pull its centre too, which comes out at −4.45 eV, so neither is given as a value.", "Part of Ti 3d lies far down, among the s bands, which pull its lower mark down to −7.6 eV, so that isn't given as a value.", "Within 1.5 eV of the Fermi level the density of states, per eV and atom and averaged over about 0.1 eV, is highest (0.55) at the upper end of that range. Within 1.5 eV of the Fermi level it is lowest (0.19) at −0.80 eV."]}, "run_times": {"this_property": ["Our DFT code, r²SCAN single point with density of states (11 atoms, 486 k-points, 3,179-point k-mesh for the density of states): 34 s on 16 vCPUs (AMD EPYC)."]}}